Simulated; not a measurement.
{"series": "Ions by the loss of F from BF₃₋ₙBrₙ, in the gas", "what_changes": "the number of F ligands that Br replaces, n", "about": "These values are gathered from the members' own records, and the series may have further members that aren't given here. A pair of members is compared in the methods that have both. The methods disagree on it if two put it in opposite orders, each by more than any stated margin, and it's otherwise too close to tell if one is within that margin. Signs are counted likewise. A percentage is null where the mean size is within the margin. Agreement between methods doesn't show that they're right.", "quantities": [{"quantity": "the threshold at 0 K of dissociative attachment, with the electron on what is lost, in eV", "methods_and_checks": ["A threshold is the least energy that an electron has to bring for the parts at rest, with no barrier or resonance calculated, and a negative one means that the step gives out energy. Single points in PySCF, in a triple-zeta basis with diffuse functions (quadruple zeta for CCSD(T)), on ωB97X-D3(BJ) structures, with a shared spin–orbit shift and, unless the value is vertical, zero-point energy. A member may never have been made. Each ion has the lowest form that any start reached. Other isomers weren't searched for, and may lie lower. Thresholds of attachment aren't checked against measurements."], "members": [{"member": "e⁻ + BF3 → BF2 + F⁻", "ωB97M-V": 4.0, "PBE0-D3(BJ)": 3.89, "r²SCAN-D4": 3.84, "B2GP-PLYP-D3(BJ)": 3.89, "CCSD(T)": 3.98}, {"member": "e⁻ + BF2Br → BFBr + F⁻", "ωB97M-V": 3.9, "PBE0-D3(BJ)": 3.77, "r²SCAN-D4": 3.71, "B2GP-PLYP-D3(BJ)": 3.76, "CCSD(T)": 3.83}, {"member": "e⁻ + BFBr2 → BBr2 + F⁻", "ωB97M-V": 3.77, "PBE0-D3(BJ)": 3.62, "r²SCAN-D4": 3.56, "B2GP-PLYP-D3(BJ)": 3.6, "CCSD(T)": 3.66}], "agreement": {"margin": 0.05, "all methods": {"on_each_member's_sign": {"agree": 3, "disagree": 0}, "on_each_pair's_order": {"agree": 3, "disagree": 0}}, "PBE0-D3(BJ) against ωB97M-V": {"on_each_member's_sign": {"agree": 3, "disagree": 0}, "on_each_pair's_order": {"agree": 3, "disagree": 0}, "mean_difference": -0.13, "mean_absolute_difference_as_percent_of_the_mean_size": 3.3, "mean_absolute_difference_in_changes_between_members_as_percent_of_their_mean_size": 17.4}, "r²SCAN-D4 against ωB97M-V": {"on_each_member's_sign": {"agree": 3, "disagree": 0}, "on_each_pair's_order": {"agree": 3, "disagree": 0}, "mean_difference": -0.187, "mean_absolute_difference_as_percent_of_the_mean_size": 4.8, "mean_absolute_difference_in_changes_between_members_as_percent_of_their_mean_size": 21.7}, "B2GP-PLYP-D3(BJ) against ωB97M-V": {"on_each_member's_sign": {"agree": 3, "disagree": 0}, "on_each_pair's_order": {"agree": 3, "disagree": 0}, "mean_difference": -0.14, "mean_absolute_difference_as_percent_of_the_mean_size": 3.6, "mean_absolute_difference_in_changes_between_members_as_percent_of_their_mean_size": 26.1}, "CCSD(T) against ωB97M-V": {"on_each_member's_sign": {"agree": 3, "disagree": 0}, "on_each_pair's_order": {"agree": 3, "disagree": 0}, "mean_difference": -0.0667, "mean_absolute_difference_as_percent_of_the_mean_size": 1.7, "mean_absolute_difference_in_changes_between_members_as_percent_of_their_mean_size": 39.1}}}, {"quantity": "the threshold at 0 K of dissociative ionisation, in eV", "methods_and_checks": ["A threshold is the least energy that an electron has to bring for the parts at rest, with no barrier or resonance calculated, and a negative one means that the step gives out energy. Single points in PySCF, in a triple-zeta basis with diffuse functions (quadruple zeta for CCSD(T)), on ωB97X-D3(BJ) structures, with a shared spin–orbit shift and, unless the value is vertical, zero-point energy. A member may never have been made. Each ion has the lowest form that any start reached. Other isomers weren't searched for, and may lie lower. The check that follows covers only the members that are marked as within it. On 16 measured thresholds of dissociative ionisation (of halomethanes, three hydrides and three carbonyls), ωB97M-V is off by a mean of 0.25 eV (2.1%), which passes the limit of 3% that was set beforehand, as do its trends."], "members": [{"member": "e⁻ + BF2Br → BFBr⁺ + F + 2 e⁻", "ωB97M-V": 14.81, "PBE0-D3(BJ)": 14.79, "r²SCAN-D4": 14.85, "B2GP-PLYP-D3(BJ)": 14.78, "CCSD(T)": 14.86}, {"member": "e⁻ + BFBr2 → BBr2⁺ + F + 2 e⁻", "ωB97M-V": 14.12, "PBE0-D3(BJ)": 14.05, "r²SCAN-D4": 14.09, "B2GP-PLYP-D3(BJ)": 14.02, "CCSD(T)": 14.12}], "agreement": {"margin": 0.05, "all methods": {"on_each_member's_sign": {"agree": 2, "disagree": 0}, "on_each_pair's_order": {"agree": 1, "disagree": 0}}, "PBE0-D3(BJ) against ωB97M-V": {"on_each_member's_sign": {"agree": 2, "disagree": 0}, "on_each_pair's_order": {"agree": 1, "disagree": 0}, "mean_difference": -0.045, "mean_absolute_difference_as_percent_of_the_mean_size": 0.3, "mean_absolute_difference_in_changes_between_members_as_percent_of_their_mean_size": 7.2}, "r²SCAN-D4 against ωB97M-V": {"on_each_member's_sign": {"agree": 2, "disagree": 0}, "on_each_pair's_order": {"agree": 1, "disagree": 0}, "mean_difference": 0.005, "mean_absolute_difference_as_percent_of_the_mean_size": 0.2, "mean_absolute_difference_in_changes_between_members_as_percent_of_their_mean_size": 10.1}, "B2GP-PLYP-D3(BJ) against ωB97M-V": {"on_each_member's_sign": {"agree": 2, "disagree": 0}, "on_each_pair's_order": {"agree": 1, "disagree": 0}, "mean_difference": -0.065, "mean_absolute_difference_as_percent_of_the_mean_size": 0.4, "mean_absolute_difference_in_changes_between_members_as_percent_of_their_mean_size": 10.1}, "CCSD(T) against ωB97M-V": {"on_each_member's_sign": {"agree": 2, "disagree": 0}, "on_each_pair's_order": {"agree": 1, "disagree": 0}, "mean_difference": 0.025, "mean_absolute_difference_as_percent_of_the_mean_size": 0.2, "mean_absolute_difference_in_changes_between_members_as_percent_of_their_mean_size": 7.2}}}, {"quantity": "the threshold at 0 K of dissociative attachment, with the electron on what remains, in eV", "methods_and_checks": ["A threshold is the least energy that an electron has to bring for the parts at rest, with no barrier or resonance calculated, and a negative one means that the step gives out energy. Single points in PySCF, in a triple-zeta basis with diffuse functions (quadruple zeta for CCSD(T)), on ωB97X-D3(BJ) structures, with a shared spin–orbit shift and, unless the value is vertical, zero-point energy. A member may never have been made. Each ion has the lowest form that any start reached. Other isomers weren't searched for, and may lie lower. Thresholds of attachment aren't checked against measurements."], "members": [{"member": "e⁻ + BF2Br → BFBr⁻ + F", "ωB97M-V": 5.48, "PBE0-D3(BJ)": 5.55, "r²SCAN-D4": 5.62, "B2GP-PLYP-D3(BJ)": 5.57, "CCSD(T)": 5.46}, {"member": "e⁻ + BFBr2 → BBr2⁻ + F", "ωB97M-V": 5.42, "PBE0-D3(BJ)": 5.39, "r²SCAN-D4": 5.46, "B2GP-PLYP-D3(BJ)": 5.46, "CCSD(T)": 5.29}], "agreement": {"margin": 0.05, "all methods": {"on_each_member's_sign": {"agree": 2, "disagree": 0}, "on_each_pair's_order": {"agree": 1, "disagree": 0}}, "PBE0-D3(BJ) against ωB97M-V": {"on_each_member's_sign": {"agree": 2, "disagree": 0}, "on_each_pair's_order": {"agree": 1, "disagree": 0}, "mean_difference": 0.02, "mean_absolute_difference_as_percent_of_the_mean_size": 0.9, "mean_absolute_difference_in_changes_between_members_as_percent_of_their_mean_size": 166.7}, "r²SCAN-D4 against ωB97M-V": {"on_each_member's_sign": {"agree": 2, "disagree": 0}, "on_each_pair's_order": {"agree": 1, "disagree": 0}, "mean_difference": 0.09, "mean_absolute_difference_as_percent_of_the_mean_size": 1.7, "mean_absolute_difference_in_changes_between_members_as_percent_of_their_mean_size": 166.7}, "B2GP-PLYP-D3(BJ) against ωB97M-V": {"on_each_member's_sign": {"agree": 2, "disagree": 0}, "on_each_pair's_order": {"agree": 1, "disagree": 0}, "mean_difference": 0.065, "mean_absolute_difference_as_percent_of_the_mean_size": 1.2, "mean_absolute_difference_in_changes_between_members_as_percent_of_their_mean_size": 83.3}, "CCSD(T) against ωB97M-V": {"on_each_member's_sign": {"agree": 2, "disagree": 0}, "on_each_pair's_order": {"agree": 1, "disagree": 0}, "mean_difference": -0.075, "mean_absolute_difference_as_percent_of_the_mean_size": 1.4, "mean_absolute_difference_in_changes_between_members_as_percent_of_their_mean_size": 183.3}}}]}